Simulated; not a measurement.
{"formula": "MgHgSe2", "space_group": "Cm", "property": "effective masses", "method": {"name": "r²SCAN+rVV10 without spin–orbit coupling or phonons, as the bare bands' conductivity masses, averaged over each edge's carriers at 300 K", "program": "The DFT code and BoltzTraP2 26.3.1", "known_error": "In our tests against HSE06 with spin–orbit coupling, r²SCAN's mean masses were 8% off for the electrons of 12 semiconductors and 13% off for the holes of nine, which were mostly too light."}, "notes": ["A carrier's mass is the harmonic mean over directions.", "The distance to the next band is the least at one k-point, among the states within 0.1 eV of the edge.", "Spin–orbit coupling on its heavy atoms can change the masses markedly.", "The remaining notes are on the crystal's structure and ground state.", "Without spin–orbit coupling, a narrow gap in r²SCAN+rVV10 of a compound of Sb, Te, Hg or Tl can be too wide as well as too narrow."], "structure": {"cell": {"a": 14.17, "b": 4.289, "c": 7.339, "beta": 100.29}, "sites": [["Mg", "2a", 0, 0, 0], ["Mg", "2a", 0.2525, 0, 0.7483], ["Hg", "2a", 0.5027, 0, 0.5032], ["Hg", "2a", 0.75, 0, 0.2372], ["Se", "2a", 0.0693, 0, 0.7], ["Se", "2a", 0.3118, 0, 0.4379], ["Se", "2a", 0.5585, 0, 0.1754], ["Se", "2a", 0.8164, 0, 0.9197]], "relaxed_in": "r²SCAN+rVV10", "starting_structure": "a calculated one from the Alexandria database"}, "values": {"electron_mass_mₑ": 0.14, "electron_masses_by_direction_mₑ": {"along b": 0.12, "at 10° from c": 0.14, "at 10° from the normal to the bc plane": 0.15}, "electron_density_of_states_mass_mₑ": 0.13, "effective_density_of_conduction_states_at_300_K_per_cm3": 1.2e+18, "conduction_bottom_at": "Γ", "distance_to_the_next_conduction_band_eV": 1.31, "hole_mass_mₑ": 0.69, "hole_masses_by_direction_mₑ": {"along b": 0.3, "at 20° from the normal to the ab plane": 1.3, "at 5° from [10−1]": 4.1}, "hole_density_of_states_mass_mₑ": 1.1, "effective_density_of_valence_states_at_300_K_per_cm3": 3e+19, "valence_top_at": "Γ", "distance_to_the_next_valence_band_eV": 0.04}, "ground_state": {"method": "r²SCAN+rVV10", "program": "dft", "energy_above_hull_meV_per_atom": 35, "magnetic_order": "none"}, "run_times": {"this_property": ["r²SCAN+rVV10 single point with band energies (8 atoms, 48 k-points, bands at 69 k-points): 35 s on 4 vCPUs (AMD EPYC).", "r²SCAN+rVV10 single point with band energies, 4 runs (8 atoms, 48 k-points): from 16 s (bands at 259 k-points) to 22 s (bands at 320 k-points) on 16 vCPUs (AMD EPYC), summing to 72 s.", "BoltzTraP2, band interpolation and Boltzmann transport (8 atoms, 5 bands, 583 irreducible k-points): 6 s on 4 vCPUs (AMD EPYC).", "Together these used 22 vCPU-minutes."]}}